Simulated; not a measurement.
{"formula": "Cs2AgInCl6", "space_group": "Fm-3m", "property": "spin–orbit splittings at the band edges", "method": {"name": "r²SCAN with spin–orbit coupling", "program": "dft", "known_error": "In our tests on 11 semiconductors with no atom heavier than tellurium, r²SCAN's split-off energies were typically 5% under the measured ones (in Carrier and Wei, arXiv:cond-mat/0403409), while its gaps are usually too narrow, and its spin splittings have had only one test against measurement (Sakano et al., arXiv:1205.3005)."}, "notes": ["The bands, and so the gap, were made self-consistent with spin–orbit coupling, with no atom moved.", "The crystal has an inversion, which with time reversal keeps every level twofold, so no band's spins are split.", "The remaining notes are on the crystal's structure and ground state.", "r²SCAN+rVV10 puts Cu's and Ag's filled d levels too high, so such a compound's gap is typically 1 to 2 eV too narrow, and can close."], "structure": {"cell": {"a": 10.423}, "sites": [["Cs", "8c", 0.25, 0.25, 0.25], ["Ag", "4a", 0, 0, 0], ["In", "4b", 0.5, 0.5, 0.5], ["Cl", "24e", 0.2576, 0, 0]], "relaxed_in": "r²SCAN+rVV10", "starting_structure": "a measured one from the Crystallography Open Database"}, "values": {"r²SCAN_gap_without_the_coupling_eV": 1.56, "r²SCAN_gap_with_the_coupling_eV": 1.54, "valence_top_at": "Γ", "conduction_bottom_at": "Γ", "valence_spin_splitting_meV": 0, "valence_spin_splitting_coefficient_α_eV_Å": 0, "conduction_spin_splitting_meV": 0, "conduction_spin_splitting_coefficient_α_eV_Å": 0}, "ground_state": {"method": "r²SCAN+rVV10", "program": "dft", "energy_above_hull_meV_per_atom": 0, "magnetic_order": "none"}, "notes_on_the_results": {"notes": ["Without the coupling, neither edge is a threefold level that lies clear of the other bands, so no split-off energy is given."]}, "run_times": {"this_property": ["r²SCAN single point, 2 runs (10 atoms): 6 s (3×3×3 k-mesh) and 8 s (5×5×5 k-mesh) on 4 vCPUs (Intel Xeon).", "r²SCAN single point with band energies, 2 runs (10 atoms, 3×3×3 k-mesh): 5 s (bands at 2 k-points) and 8 s (bands at 20 k-points) on 4 vCPUs.", "r²SCAN+SOC single point with band energies (10 atoms, 3×3×3 k-mesh, with a search for the band edges over many further k-points): 7 s on 16 vCPUs (Intel Xeon).", "Together these used 3.7 vCPU-minutes."]}}